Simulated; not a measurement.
{"formula": "Ti3SnO8", "space_group": "Immm", "property": "band gap under pressure", "method": {"name": "r²SCAN, from cells of slightly less and more volume with the shape and atoms relaxed, at 0 K", "program": "dft", "known_error": "In our tests of r²SCAN on nine mostly stiff crystals without moments, the gap's dE/d ln V was on average 1.0 eV from the measured one and its dE/dP 7 meV per GPa, though a soft crystal's error per GPa can be many times that."}, "notes": ["The slopes leave out spin–orbit coupling, which can change them.", "The remaining notes are on the crystal's structure and ground state.", "Another structure of this formula, one from Alexandria in space group P2, lies 14 meV per atom below the crystal.", "The gap in r²SCAN is typically 20 to 30% too narrow, by our tests."], "values": {"gap_slope_with_pressure_meV_per_GPa": 9.2, "gap_slope_with_log_volume_eV": -2.05, "least_direct_gap_slope_with_log_volume_eV": -2.05, "hydrostatic_bulk_modulus_GPa": 223}, "structure": {"cell": {"a": 6.032, "b": 6.565, "c": 6.568}, "sites": [["Ti", "2a", 0, 0, 0], ["Ti", "4f", 0.2513, 0.5, 0], ["Sn", "2b", 0, 0.5, 0.5], ["O", "4i", 0, 0, 0.3072], ["O", "4j", 0.5, 0, 0.3105], ["O", "8n", 0.2384, 0.1997, 0]], "relaxed_in": "r²SCAN", "starting_structure": "an ordered model of a disordered alloy, made by putting other elements into a structure from the Materials Project or the Crystallography Open Database and relaxing it with the learned potential PET-OMat"}, "ground_state": {"method": "r²SCAN", "program": "dft", "energy_above_hull_meV_per_atom": 37, "band_gap_eV": 2.21, "band_gap_with_spin_orbit_eV": 2.21, "magnetic_order": "none"}, "notes_on_the_results": {"notes": ["With 2% less and more volume (steps of 0.02 in ln V), and the shape and atoms relaxed, the pressure changes by +4.69 and −4.23 GPa, which is a bulk modulus of 223 GPa. Each 1% of volume changes a by 0.19%, b by 0.39% and c by 0.42%.", "The r²SCAN gap changes by +44 meV when squeezed and by −38 meV when stretched, so dE/d ln V is −2.05 eV and dE/dP is 9.2 meV per GPa.", "The gap stays direct, so the least direct gap has nearly the same slope."]}, "run_times": {"this_property": ["r²SCAN relaxation in a fixed cell, 6 runs (12 atoms, 288 k-points): from 6 s (2 steps) to 10 s (5 steps) on 16 vCPUs (AMD EPYC), summing to 47 s.", "r²SCAN single point with band energies, 3 runs (12 atoms): from 6 s (4×4×4 k-mesh, bands at 54 k-points) to 7 s (72 k-points, bands at 54 k-points) on 4 vCPUs (AMD EPYC), summing to 19 s.", "Together these used 14 vCPU-minutes."]}}